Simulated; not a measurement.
{"property": "core-level binding energies and their shifts (XPS)", "surface": "hydroxylated monoclinic ZrO₂(-111), with 4.5 bridging OH per nm²", "species": "tBuCOOH (pivalic acid), adsorbed whole. 1 of its O is bonded to 1 Zr of the surface. It donates 1 hydrogen bond.", "structure_from": "r²SCAN+rVV10 in our DFT code relaxed it, after a search with a learned potential. It's the lowest structure found in which the adsorbate stays whole, but the search also met a lower product of a reaction. In that functional it lies at -1.49 eV from the clean slab and the free adsorbate.", "series": ["Core levels after adsorption of the carboxylic acids, RCOOH, on hydroxylated monoclinic ZrO₂(-111), with 4.5 bridging OH per nm², changing the group R", "Core levels after adsorption of tBuCOOH on hydroxylated crystalline oxides, changing the oxide"], "slab": "The slab was cut from the bulk crystal, with 3 trilayers, of which the lowest is held. Water was split on it, at places that were sought with the learned potential PET-MAD and ranked in r²SCAN+rVV10. Its back has the same ending, which is held too. Here its cell has 22 H, 80 O, 36 Zr and 5 C in all, on 1.33 nm², which makes 0.75 of the added species per nm². Every OH bridges two Zr, whereas half of those on the like face of HfO₂ are terminal, so the two differ in their sites as well as their cation.", "definition": "A binding energy is the energy that takes one electron out of that atom's core shell, with the other electrons relaxed and the nuclei held, as in the main line of an X-ray photoelectron spectrum (XPS). It counts from the clean face's vacuum level, with the substrate's own lines held where they are on the clean face, as spectra are aligned in practice. A measured spectrum counts from the sample's Fermi level, and so lies several eV lower, so it's the distances between the lines here, the substrate's included, that compare with one. A shift is this line less the other, so that a positive one is a higher binding energy. Its initial-state part is the change in the depth of the shell's Kohn–Sham level without a hole, and its final-state part is the rest, which is negative where the hole is better screened. Satellites, multiplets and vibrations are left out.", "method": "Plane-wave PAW DFT in VASP 6.6.1, in r²SCAN, HSE06 and PBEsol, all on that one structure, with a cutoff of 450 eV, real-space projectors, Gaussian smearing of 0.05 eV, the Γ point, and the Coulomb kernel cut off across the vacuum. The PAW files are H, O, Zr_sv and C. Each energy is the difference of two self-consistent total energies, with and without the hole (ΔSCF). The hole is spherical and has no spin, and the rest of the core is frozen. The runs have no spin. The electron leaves the slab. Our own classical correction turns the thin slab, with a hole in every cell, into a thick solid with one hole. It treats the hole as a charge in a layered dielectric (after Komsa and Pasquarello, Phys. Rev. Lett. 110, 095505, 2013), whose permittivity is the slab's own answer to a field in r²SCAN. With a hole the bands' fillings are held, with few or no empty bands, so VASP's warnings of too few bands and of their order are expected. The energy is minimised until a step gains under 3 meV, or for at most 16 steps (twice, if those still gain over 30), in PBEsol from the ground state's orbitals, and then in each other functional from the last one's. That aims at the state which grows out of the ground state, though where the hole pulls an empty level down, electrons can drift into it. Charges are Bader's, from critic2, and count the hole's own. They're only a rough guide to a shift, since a hole makes its atom's basin swell, and the border between two atoms of one element moves easily. So a species' gain of Bader electrons overstates what the hole draws from the slab, most of all where its atom is bonded to the surface. A bond here is a distance within about 0.4 Å of the sum of two covalent radii.", "scale": "The calculation gives only differences, so each functional is made to match one measured line of each element, which no shift depends on: O 1s at 539.9 eV in H2O gas (as given by Ozaki et al., 2016); C 1s at 290.84 eV in CH4 gas (as given by Wang and Chong, 2025); Zr 3d5/2 at 178.8 eV from the Fermi level in zirconium (as given by the X-Ray Data Booklet), with HSE06 made to match r²SCAN on ZrCl4 gas instead. ", "known_errors": "Our lab check was on OH, water and small molecules on oxides, half of them on TiO₂. r²SCAN missed 14 measured shifts between two lines of one element in one sample by 0.30 eV on average, or 11% of their mean size (HSE06 by 0.31 eV and PBEsol by 0.29 eV), and by 1.1 at most, and had the right sign in 14 of the 14 of 0.2 eV or more. It missed 4 distances between lines of unlike elements by 0.34 eV on average, or 0.16% (HSE06 by 0.26 eV and PBEsol by 0.53 eV), and by 0.5 at most. That met our own marks. It had no case like this one, with such a species on this sort of substrate, so these values' errors may be larger. A transition metal's own line in a compound is less sure: r²SCAN missed 6 measured shifts of Ti, Cr, Fe and Co between gases by 0.45 eV on average, or 18% (HSE06 by 0.30 eV). The scale of Zr is set in a metallic crystal, and carries over to other materials less well. On such scales r²SCAN's binding energies of gases were off from measurements by -0.1 to +0.1 eV for Sn, -1.2 to -0.3 eV for Ti, -1.1 to -0.3 eV for Cr, +0.3 to +0.4 eV for Fe and +0.2 to +0.9 eV for Co (at most 0.3%), and no other element was tested. A distance between such a line and another element's has that error too, and shifts between like compounds should be surer. On the molecules by which we chose the PAW files, r²SCAN's shifts differed on average from those of all-electron PySCF, whose whole core relaxes, by 0.03 eV for O (2%; 8 molecules; 0.05 eV in the final-state part alone), 0.05 eV for C (1%; 10 molecules; 0.03 eV in the final-state part alone) and 0.05 eV for Zr (2%; 4 molecules; 0.05 eV in the final-state part alone). In tests on a few insulators and semiconductors, a line moved by 0.03 eV on average and 0.16 at most with the holes twice as far apart, at the same coverage (21 holes, in PBEsol); by 0.03 eV on average and 0.10 at most with a thicker slab (9 holes, in PBEsol); by 0.01 eV on average and 0.08 at most with a finer k-mesh (15 holes, in PBEsol); by 0.03 eV on average and 0.13 at most with a cutoff of 600 eV and exact projectors (9 holes, in r²SCAN). Between our thin slabs of one compound, the distance of the substrate's own lines from each other varies by up to about 0.4 eV (0.7 in SrTiO₃). No shift of a surface species from a free molecule was checked against measurements, and such a one also has the error of the face's vacuum level. The lines are for this coverage, and include the field of the species in the other cells. In three PBEsol tests outside metals, a quarter of the coverage moved a line by 0.14 to 0.37 eV, or 14 to 27% of the species' change to the vacuum level. A line also depends on its structure: bonds 0.02 Å shorter moved one molecule's Hf 4f by 0.22 eV.", "substrate": {"about": "Its own lines are of a hole on one atom near the clean slab's middle, which is only 5 Å under its outermost atoms, moved by their initial-state shifts to the mean of that element's atoms there.", "binding_energy_eV": {"Zr 3d5/2": {"r²SCAN": 186.1, "HSE06": 186.12, "PBEsol": 185.78}, "O 1s": {"r²SCAN": 534.66, "HSE06": 534.63, "PBEsol": 534.83}}, "standard_deviation_of_those_atoms'_levels_in_r²SCAN_eV": {"Zr": 0.05, "O": 0.22}, "electronic_permittivity_in_the_slab's_middle_in_r²SCAN": 4.9, "change_of_the_vacuum_level_from_the_clean_face's_in_r²SCAN_eV": -0.39}, "lines": [{"line": "O 1s", "atom": "O1", "which_is": "O in tBuCOOH, bonded to C, and to Zr of the surface", "atoms_like_it_with_itself": 1, "bond_lengths_ang": {"C": [1.23], "surface Zr": [2.27]}, "height_over_the_clean_face's_outermost_heavy_atom_ang": 0.7, "binding_energy_eV": {"r²SCAN": 537.14, "HSE06": 537.15, "PBEsol": 537.15}, "shifts": [{"from": "the substrate's own line", "eV": {"r²SCAN": 2.48, "HSE06": 2.51, "PBEsol": 2.32}, "initial-state_part_in_r²SCAN_eV": 1.16, "final-state_part_in_r²SCAN_eV": 1.32}, {"from": "free tBuCOOH's O bonded to C", "eV": {"r²SCAN": -0.69, "HSE06": -0.7, "PBEsol": -0.76}, "initial-state_part_in_r²SCAN_eV": 0.77, "final-state_part_in_r²SCAN_eV": -1.46}], "in_r²SCAN": {"bader_charge_without_and_with_the_hole_e": [-1.27, -0.73], "species'_gain_of_bader_electrons_with_the_hole": 0.13, "correction_for_the_hole's_images_already_included_eV": 2.72}}, {"line": "C 1s", "atom": "C2", "which_is": "C in tBuCOOH, bonded to 2 O and C", "atoms_like_it_with_itself": 1, "bond_lengths_ang": {"O": [1.23, 1.3], "C": [1.52]}, "height_over_the_clean_face's_outermost_heavy_atom_ang": 1.7, "doubt": "Its energy was slow to settle, probably as electrons drifted into a level that the hole pulls down. So every functional's value may include some or all of that transfer, and a measured line may be split, or lie higher. ", "binding_energy_eV": {"r²SCAN": 293.75, "HSE06": 294.12, "PBEsol": 293.58}, "shifts": [{"from": "free tBuCOOH's C bonded to 2 O and C", "eV": {"r²SCAN": -0.83, "HSE06": -0.71, "PBEsol": -0.93}, "initial-state_part_in_r²SCAN_eV": 0.75, "final-state_part_in_r²SCAN_eV": -1.58}], "in_r²SCAN": {"bader_charge_without_and_with_the_hole_e": [1.6, 0.49], "species'_gain_of_bader_electrons_with_the_hole": 0.23, "correction_for_the_hole's_images_already_included_eV": 2.74}}, {"line": "O 1s", "atom": "O3", "which_is": "O in tBuCOOH, bonded to H and C", "atoms_like_it_with_itself": 1, "bond_lengths_ang": {"H": [1.03], "C": [1.3]}, "hydrogen_bonds": ["donated to O, 1.53 Å from the H"], "height_over_the_clean_face's_outermost_heavy_atom_ang": 1.9, "binding_energy_eV": {"r²SCAN": 538.15, "HSE06": 538.17, "PBEsol": 538.1}, "shifts": [{"from": "the substrate's own line", "eV": {"r²SCAN": 3.49, "HSE06": 3.54, "PBEsol": 3.27}, "initial-state_part_in_r²SCAN_eV": 1.94, "final-state_part_in_r²SCAN_eV": 1.55}, {"from": "free tBuCOOH's O bonded to H and C", "eV": {"r²SCAN": -1.67, "HSE06": -1.66, "PBEsol": -1.73}, "initial-state_part_in_r²SCAN_eV": -0.05, "final-state_part_in_r²SCAN_eV": -1.62}], "in_r²SCAN": {"bader_charge_without_and_with_the_hole_e": [-1.25, -0.74], "species'_gain_of_bader_electrons_with_the_hole": 0.15, "correction_for_the_hole's_images_already_included_eV": 2.76}}, {"line": "C 1s", "atom": "C4", "which_is": "C in tBuCOOH, bonded to 3 H and C", "atoms_like_it_with_itself": 3, "bond_lengths_ang": {"H": [1.09, 1.09, 1.09], "C": [1.54]}, "height_over_the_clean_face's_outermost_heavy_atom_ang": 4.1, "binding_energy_eV": {"r²SCAN": 290.16, "HSE06": 290.22, "PBEsol": 290.12}, "shifts": [{"from": "free tBuCOOH's C bonded to 3 H and C (the mean of 3 such atoms, at 290.60 eV in r²SCAN, which lie from 290.44 to 290.69)", "eV": {"r²SCAN": -0.44, "HSE06": -0.41, "PBEsol": -0.5}, "initial-state_part_in_r²SCAN_eV": 0.37, "final-state_part_in_r²SCAN_eV": -0.81}], "in_r²SCAN": {"bader_charge_without_and_with_the_hole_e": [-0.02, -1.1], "species'_gain_of_bader_electrons_with_the_hole": 0.08, "range_of_the_like_atoms'_initial-state_shifts_from_this_one_eV": [-0.29, 0.0], "correction_for_the_hole's_images_already_included_eV": 3.12}}, {"line": "C 1s", "atom": "C5", "which_is": "C in tBuCOOH, bonded to 4 C", "atoms_like_it_with_itself": 1, "bond_lengths_ang": {"C": [1.52, 1.53, 1.54, 1.54]}, "height_over_the_clean_face's_outermost_heavy_atom_ang": 2.9, "binding_energy_eV": {"r²SCAN": 290.61, "HSE06": 290.73, "PBEsol": 290.67}, "shifts": [{"from": "free tBuCOOH's C bonded to 4 C", "eV": {"r²SCAN": -0.69, "HSE06": -0.66, "PBEsol": -0.75}, "initial-state_part_in_r²SCAN_eV": 0.28, "final-state_part_in_r²SCAN_eV": -0.97}], "in_r²SCAN": {"bader_charge_without_and_with_the_hole_e": [0.11, -1.0], "species'_gain_of_bader_electrons_with_the_hole": 0.09, "correction_for_the_hole's_images_already_included_eV": 2.97}}, {"line": "Zr 3d5/2", "atom": "Zr6", "which_is": "surface Zr bonded to 6 O, and to O of the species", "atoms_like_it_with_itself": 1, "bond_lengths_ang": {"O": [2.06, 2.07, 2.1, 2.11, 2.23, 2.33], "species O": [2.27]}, "height_over_the_clean_face's_outermost_heavy_atom_ang": -1.5, "binding_energy_eV": {"r²SCAN": 186.0, "HSE06": 186.02, "PBEsol": 185.69}, "shifts": [{"from": "the substrate's own line", "eV": {"r²SCAN": -0.11, "HSE06": -0.11, "PBEsol": -0.1}, "initial-state_part_in_r²SCAN_eV": -0.22, "final-state_part_in_r²SCAN_eV": 0.11}], "in_r²SCAN": {"bader_charge_without_and_with_the_hole_e": [2.68, 2.75], "correction_for_the_hole's_images_already_included_eV": 2.31}}], "agreement_of_the_functionals": {"shifts_whose_sign_they_agree_on": 7, "shifts_whose_sign_they_disagree_on": 0, "other_shifts_within_0.1_eV_of_zero_in_one_or_more": 1, "their_mean_span": "0.13 eV, or 10% of the shifts' mean size"}, "clean_face's_top_atoms'_binding_energies_in_r²SCAN_eV": ["O bonded to H and 2 Zr, 0.0 Å deep: 535.68", "O bonded to H and 2 Zr, 0.3 Å deep: 536.22", "Zr bonded to 7 O, 1.2 Å deep: 186.55", "O bonded to 3 Zr, 1.2 Å deep: 534.07", "Zr bonded to 6 O, 1.7 Å deep: 185.88", "O bonded to 4 Zr, 2.6 Å deep: 534.58", "Zr bonded to 7 O, 2.0 Å deep: 186.24", "O bonded to 3 Zr, 1.8 Å deep: 534.34", "O bonded to 3 Zr, 2.8 Å deep: 534.17"], "structure": {"about": "In Å, with z along the outward normal. The atoms with lines are numbered, and the rest of the species and the slab's nearest atoms follow.", "cell_ang": [[11.97, 0.0, 0.0], [-4.981, 11.115, 0.0], [0.0, 0.0, 26.0]], "atoms": ["O1 0.00 0.00 0.00", "C2 0.12 0.71 1.00", "O3 -0.46 1.87 1.16", "C4 0.04 0.23 3.43", "C5 0.95 0.27 2.19", "Zr6 -0.08 -0.28 -2.25", "C 2.07 1.29 2.40", "C 1.54 -1.12 1.92", "H 1.66 2.28 2.62", "H 2.71 1.37 1.52", "H 2.70 0.98 3.24", "H 0.63 -0.10 4.29", "H -0.38 1.21 3.64", "H -0.78 -0.48 3.29", "H 2.20 -1.11 1.05", "H 2.12 -1.44 2.79", "H 0.75 -1.85 1.75", "H -0.99 2.25 0.36", "O -1.72 3.17 -0.62", "O -0.13 -0.67 -4.27", "O -0.48 1.75 -2.08", "O 1.91 0.34 -2.50", "H -2.21 3.87 -0.18", "O -1.36 -1.84 -1.66", "O 1.18 -2.09 -1.91", "H 3.51 0.35 -0.35", "O -2.24 0.19 -3.01", "O 3.96 -0.42 -0.72", "H 2.52 3.34 -0.48", "O 2.02 2.70 -0.99", "Zr 0.33 3.72 -2.04", "Zr -2.57 2.23 -2.46", "H 1.87 -4.03 -0.48", "Zr 3.07 -1.47 -2.43", "Zr -1.87 0.29 -5.13", "Zr -3.15 -1.79 -2.72", "Zr -0.37 -3.73 -1.97"]}, "run_times": ["the ground state of a slab in VASP, in PBEsol and then r²SCAN and then HSE06, with its answer to a field (143 atoms): 3,355 s on 16 vCPUs (Intel Xeon).", "a core hole of a slab in VASP, in PBEsol and then r²SCAN and then HSE06, 6 runs (143 atoms): 1,568 to 3,357 s each on 16 vCPUs (AMD EPYC, Intel Xeon)."]}